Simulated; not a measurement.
{"formula": "Ti10Nb4Ga", "space_group": "C2/m", "property": "relaxed structure and formation energy", "method": {"name": "r²SCAN", "program": "dft", "known_error": "On alloys and other crystals with few anions or none in our tests, it missed measured formation enthalpies by 0.05 eV per atom and volumes by 1.5% on average. Its competing phases and elements may have used any of our builds. Put on one zero, their energies agreed within 0.13 meV per atom in nine of ten, but about one magnetic run in fifty ended in another state."}, "notes": ["The hull is built from a list of measured and predicted phases of these elements, in the same method. Most of those were relaxed by a learned potential and then loosely by DFT, which in a few left the potential's cell as it was.", "In our tests the cohesive energies of 22 transition metals missed by 0.4 eV per atom on average, and a compound carries its elements' errors in proportion.", "The states at the Fermi level are averaged over about 0.1 eV.", "A label such as Ti1 counts that element's sites, in the structure's order.", "The formation energy is relative to ω-Ti (lower in r²SCAN than its usual form), bcc Nb and α-Ga.", "Our list of phases has no other structure of this formula, so none was compared.", "r²SCAN can give a metal moments that are too large, or that the real one lacks, and can choose the wrong order."], "structure": {"cell": {"a": 13.857, "b": 4.598, "c": 8.525, "beta": 105.55}, "sites": [["Ti", "4i", 0.0704, 0, 0.3994], ["Ti", "4i", 0.1326, 0, 0.7959], ["Ti", "4i", 0.2702, 0, 0.6063], ["Ti", "4i", 0.3311, 0, 0.995], ["Ti", "4i", 0.469, 0, 0.7988], ["Nb", "4i", 0.2058, 0, 0.2004], ["Nb", "4i", 0.4026, 0, 0.4051], ["Ga", "2a", 0, 0, 0]], "relaxed_in": "r²SCAN", "before_relaxation": {"source": "a calculated one from the Alexandria database", "space_group": "P-1", "cell": {"a": 4.623, "b": 7.255, "c": 8.348, "alpha": 103.69, "beta": 90.78, "gamma": 106.75}, "sites": [["Ti", "2i", 0.0664, 0.1447, 0.4004], ["Ti", "2i", 0.1466, 0.2573, 0.7919], ["Ti", "2i", 0.2603, 0.5463, 0.6099], ["Ti", "2i", 0.2954, 0.6469, 0.9923], ["Ti", "2i", 0.4751, 0.9431, 0.8073], ["Nb", "2i", 0.235, 0.4102, 0.1974], ["Nb", "2i", 0.4011, 0.8065, 0.4063], ["Ga", "1a", 0, 0, 0]]}}, "values": {"formation_energy_eV_per_atom": -0.028, "energy_above_hull_meV_per_atom": 68, "cohesive_energy_eV_per_atom": 5.06, "band_gap_eV": 0.0, "states_at_fermi_level_per_eV_per_atom": 1.2, "unenhanced_sommerfeld_coefficient_mJ_per_K2_per_mol_of_atoms": 2.83, "density_g_per_cm3": 5.84, "volume_Å3_per_atom": 17.44, "magnetic_order": "antiferromagnetic", "kind_of_order_is_decided_in_this_method": true, "net_moment_μB_per_formula_unit": 0.0, "dimensions_of_bonding": 3, "is_polar": false, "nearest_neighbours_Å": {"Nb–Nb": 2.75, "Ti–Nb": 2.78, "Ti–Ti": 2.8, "Ti–Ga": 2.83}, "neighbours": {"Ti1": "5 Nb (2 at 2.81, 1 at 2.85 and 2 at 3.28 Å), 8 Ti at 2.82 to 3.26 Å and 1 Ga at 3.28 Å", "Ti2": "8 Ti (5 at 2.81 to 2.87 and 3 at 3.23 to 3.26 Å), 5 Nb (2 at 2.83, 2 at 3.20 and 1 at 3.32 Å) and 1 Ga at 2.85 Å", "Ti3": "6 Nb (3 at 2.80 to 2.83 and 3 at 3.30 to 3.33 Å) and 8 Ti at 2.80 to 3.20 Å", "Ti4": "4 Nb (1 at 2.78, 2 at 2.80 and 1 at 3.37 Å), 8 Ti at 2.82 to 3.23 Å and 2 Ga at 3.27 Å", "Ti5": "4 Nb (1 at 2.80, 1 at 3.23 and 2 at 3.34 Å), 8 Ti (5 at 2.80 to 2.86 and 3 at 3.23 to 3.30 Å) and 2 Ga at 2.83 Å", "Nb1": "12 Ti (6 at 2.78 to 2.85 and 6 at 3.20 to 3.34 Å), 1 Nb at 2.82 Å and 1 Ga at 2.91 Å", "Nb2": "2 Nb at 2.75 and 2.82 Å and 12 Ti (6 at 2.80 to 2.83 and 6 at 3.23 to 3.37 Å)", "Ga": "12 Ti (6 at 2.83 to 2.85 and 6 at 3.27 to 3.28 Å) and 2 Nb at 2.91 Å"}, "lowest_mixture_of_other_formulas": [{"formula": "Ti", "share_of_atoms": 0.533}, {"formula": "Ti2NbGa", "space_group": "Cmcm", "share_of_atoms": 0.267, "formation_energy_eV_per_atom": -0.36, "structure_is_by_analogy": true}, {"formula": "Nb", "share_of_atoms": 0.2}], "energy_above_that_mixture_meV_per_atom": 68}, "notes_on_the_results": {"notes": ["DFT reaches this structure both by itself and after a learned potential has taken the relaxation's first steps. No distortion of lower symmetry was looked for, except any that an order of spins or orbitals brings, so the crystal may be unstable against one.", "The crystal's relaxation began in space group P-1 with 15 atoms in the primitive cell, and ended within 0.03 Å of the higher symmetry of space group C2/m."]}, "run_times": {"relaxation_and_ground_state": ["The learned potential PET-MAD, first guess at the structure, which DFT may not use (15 atoms): 13 s on 4 vCPUs (Intel Xeon).", "r²SCAN single point, 18 runs (spin-polarised): from 72 s (15 atoms, 45 k-points) to 20 min (15 atoms, 192 k-points, light settings) on 16 vCPUs, summing to 2.3 h.", "r²SCAN single point (15 atoms, 216 k-points, spin-polarised, light settings): 8.8 min on 32 vCPUs (Intel Xeon).", "r²SCAN relaxation, 19 runs: from 19 s (15 atoms, 72 k-points, spin-polarised, 5 steps) to 7.5 min (30 atoms, 96 k-points, spin-polarised, 13 steps) on 16 vCPUs, summing to 57 min.", "r²SCAN single point, 117 runs: from 8 s (15 atoms, 192 k-points, light settings) to 4.5 min (30 atoms, 96 k-points, spin-polarised, light settings) on 16 vCPUs, summing to 2.5 h.", "r²SCAN single point with band energies (30 atoms, 198 k-points, bands at 242 k-points, spin-polarised): 6.3 min on 16 vCPUs (Intel Xeon).", "Together these used 98 vCPU-hours."]}}